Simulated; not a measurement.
{"formula": "C6H8N2O", "space_group": "P2_1/c", "property": "Bader charges", "method": {"name": "r²SCAN+rVV10, with Bader's analysis of the density", "program": "our DFT code", "known_error": "In our tests on over 100 crystals, our DFT code's and VASP's mean charges of an element differed by 0.01 e in the median, and by about 0.3 e at most, in perchlorates, where our DFT code's match a calculation with all the electrons."}, "notes": ["Sites are numbered by element in the order of the structure's list, and are given only where an element's atoms differ by 0.05 e or more.", "A Bader charge is not an oxidation state: in a salt it's usually smaller, and in an alloy it also counts how the atoms share the space.", "Our own script averages the atoms' charges, and gives any maximum of the density on a bond between two like atoms of a non-metal or metalloid to those atoms.", "The remaining notes are on the crystal's structure and ground state.", "In a crystal of molecules, the gap in r²SCAN+rVV10 was typically 35 to 45% narrower than by G₀W₀ in our tests."], "structure": {"cell": {"a": 6.864, "b": 4.641, "c": 18.682, "beta": 93.49}, "sites": [["C", "4e", 0.0202, 0.1852, 0.3934], ["C", "4e", 0.0414, 0.1616, 0.8295], ["C", "4e", 0.2068, 0.2075, 0.7929], ["C", "4e", 0.3159, 0.5425, 0.8833], ["C", "4e", 0.3479, 0.0967, 0.3195], ["C", "4e", 0.4579, 0.7425, 0.4173], ["H", "4e", 0.0711, 0.512, 0.6895], ["H", "4e", 0.1364, 0.656, 0.017], ["H", "4e", 0.2257, 0.6055, 0.5823], ["H", "4e", 0.2265, 0.092, 0.7434], ["H", "4e", 0.2885, 0.0983, 0.6024], ["H", "4e", 0.3905, 0.5288, 0.4141], ["H", "4e", 0.4785, 0.0547, 0.2916], ["H", "4e", 0.4819, 0.7061, 0.9746], ["O", "4e", 0.3635, 0.2258, 0.1162], ["N", "4e", 0.148, 0.711, 0.0704], ["N", "4e", 0.1559, 0.4995, 0.9198]], "relaxed_in": "r²SCAN+rVV10", "starting_structure": "a measured one from the Crystallography Open Database"}, "values": {"mean_charges_e": {"C": 0.33, "H": 0.23, "O": -1.19, "N": -1.32}, "charges_of_unlike_sites_e": {"C1": 1.03, "C2": -0.02, "C3": -0.04, "C4": 0.53, "C5": -0.03, "C6": 0.53, "H1": 0.08, "H2": 0.48, "H3": 0.48, "H4": 0.06, "H5": 0.6, "H6": 0.05, "H7": 0.07, "H8": 0.02}, "mean_basin_volumes_Å3": {"C": 9.6, "H": 5.0, "O": 16.6, "N": 16.3}}, "ground_state": {"method": "r²SCAN+rVV10", "program": "our DFT code", "energy_above_hull_meV_per_atom": 162, "magnetic_order": "none"}, "notes_on_the_results": {"notes": ["The remaining notes are on the crystal's structure and ground state.", "Its volume ends 7% smaller than in the measured structure from which it began. The calculation leaves out thermal and zero-point expansion."]}, "run_times": {"this_property": ["Our DFT code, r²SCAN+rVV10 single point with Bader charges (68 atoms, 70 k-points): 35 s on 16 vCPUs (Intel Xeon)."]}}